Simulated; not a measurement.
{"material": "amorphous Si₃₉B₂₆Zn₂₃Na₁₂ oxide", "family": "silicate glasses and oxynitrides", "design": {"base": "Si", "second": "Zn", "second_percent": 23, "third": "Na", "third_percent": 12, "fourth": "B", "fourth_percent": 26, "nitrogen": 0}, "nominal_atomic_percent": {"B": 10.57, "Na": 4.88, "O": 59.35, "Si": 15.85, "Zn": 9.35}, "method": "One cell of this glass, which learned potentials quenched from the melt and DFT then relaxed. One cell's values scatter about the glass's. Springs kept the hot anions from pairing. So fast a quench leaves more disorder than a real glass has, and the composition may really crystallise or unmix. VASP then calculated the cells in r²SCAN+rVV10 at one k-point, without spin. A cell counts as relaxed if no force is over 0.15 eV/Å. A learned potential proposes how the ions follow a strain or a field, and directions in which it slides are pinned. That can leave one cell's modulus a fifth too high. The moduli are Voigt's averages, an upper bound. Neighbours are counted within 1.32 times the cation's usual distance to its three nearest anions, and their means are over the cations. The mean bond length averages each kind of bond's median. The formation energy is from the elements' crystals and molecules, whose runs had their own cutoff and k-meshes, with no correction. The electrons' responses are plain r²SCAN's. The spectrum is of independent electrons on a finer mesh, with the empty bands raised by HSE06's shift. Tauc's line is fitted where α is 30,000 to 200,000 per cm, and no gap is given where it ends well below the cells' lowest transitions. The index is at 633 nm, from ε∞ in a finite field, with that spectrum's dispersion.", "check_against_measurements": {"summary": "Against measurements on dense films and bulk glasses of oxides and oxynitrides, this method's mean error, and its root-mean-square error in a change, were: density 1% low and 5% (45 cases); Young's modulus 18% low and 21% (29 cases); index 1% high and 3% (34 cases); dielectric constant κ 3% low and 37% (76 cases); Tauc gap 13% low and 23% (31 cases, and 1 with no value). Over amorphous materials of all sorts, they were 1% high and 2% for 50 bond lengths, and 1% high and 13% for 53 coordination numbers. No formation energy or thermal conductivity was compared.", "properties": {"density": {"bar": "met", "least_change_taken_as_resolved": "12%"}, "Young's modulus": {"bar": "missed, with an error in a change of 21% (23% among films), against a bar of 11% and 64% for predicting no change", "least_change_taken_as_resolved": "26%"}, "refractive index": {"bar": "missed, with an error in a change of 4.1% among films, against a bar of 3.5% and 19% for predicting no change", "least_change_taken_as_resolved": "7%"}, "dielectric constant κ": {"bar": "missed, with an error in a change of 37% (45% among films), against a bar of 15% and 90% for predicting no change", "least_change_taken_as_resolved": "57%"}, "Tauc gap": {"bar": "missed, with an error in a change of 23%, against a bar of 9% and 39% for predicting no change", "least_change_taken_as_resolved": "26%"}, "mean bond length": {"bar": "missed, with an error in a change of 2.7% among films, against a bar of 2% and 22% for predicting no change", "least_change_taken_as_resolved": "4%"}, "mean coordination number": {"bar": "missed, with an error in a change of 13% (15% among films), against a bar of 10% and 69% for predicting no change", "least_change_taken_as_resolved": "17%"}}}, "atoms_in_the_cell": {"B": 10, "Na": 4, "O": 59, "Si": 16, "Zn": 10}, "density_g_per_cm3": 2.806, "youngs_modulus_gpa": 50.971, "mean_coordination": 4.0, "mean_bond_length_angstrom": 1.8, "formation_energy_ev_per_atom": -2.515, "static_dielectric_constant": 5.867, "refractive_index": 1.552, "tauc_gap_ev": 5.071, "bulk_modulus_gpa": 38.773, "shear_modulus_gpa": 19.896, "electronic_dielectric_constant": 2.374, "hse06_gap_between_levels_at_gamma_ev": 4.906, "failures": [], "structure_from_the_learned_potential": {"cubic_cell_side_angstrom": 11.035, "positions_angstrom": {"B": [[0.375, 2.598, 3.626], [7.135, 1.447, 0.563], [3.827, 8.897, 9.991], [2.639, 10.617, 0.266], [9.698, 1.852, 5.26], [5.059, 9.213, 5.605], [2.738, 3.833, 1.45], [9.094, 10.708, 4.376], [3.682, 2.911, 7.401], [0.811, 7.635, 8.183]], "Na": [[8.218, 4.076, 1.77], [5.832, 3.046, 9.439], [6.435, 9.175, 9.094], [2.849, 7.238, 4.532]], "O": [[5.141, 10.154, 4.701], [7.621, 6.38, 1.074], [2.569, 3.26, 0.194], [4.235, 6.553, 7.514], [3.345, 8.465, 2.723], [8.066, 4.517, 7.595], [2.531, 9.66, 10.311], [10.473, 10.357, 0.443], [8.756, 7.164, 9.744], [3.51, 0.602, 0.148], [10.079, 2.504, 4.127], [8.687, 10.267, 9.557], [0.209, 6.384, 8.176], [6.708, 2.477, 1.306], [10.987, 6.256, 2.338], [1.481, 7.731, 0.897], [6.341, 7.947, 2.825], [1.215, 3.45, 4.289], [7.984, 9.334, 0.905], [8.408, 0.931, 0.597], [10.216, 4.097, 9.085], [2.187, 5.136, 1.604], [1.974, 7.829, 7.544], [3.512, 2.62, 8.8], [9.925, 5.133, 5.861], [3.44, 3.242, 2.418], [4.907, 9.509, 10.804], [1.921, 10.342, 1.429], [6.206, 0.824, 10.683], [8.087, 2.408, 9.162], [5.454, 5.573, 5.385], [8.734, 8.395, 6.796], [5.264, 3.151, 4.209], [6.17, 8.621, 6.225], [1.791, 4.543, 9.009], [3.623, 7.494, 10.289], [7.342, 10.642, 7.267], [0.162, 8.66, 8.797], [0.727, 1.897, 2.548], [0.673, 8.747, 3.078], [9.626, 0.491, 5.354], [6.508, 5.227, 3.023], [0.293, 5.735, 10.795], [9.281, 2.562, 6.362], [9.48, 10.584, 3.113], [6.148, 6.723, 9.931], [4.226, 4.88, 10.08], [4.616, 3.975, 7.288], [2.883, 5.182, 5.599], [9.316, 7.647, 3.821], [3.822, 8.668, 5.999], [7.627, 4.097, 5.005], [4.983, 6.267, 1.174], [5.254, 0.108, 1.978], [7.869, 4.711, 10.218], [8.025, 9.895, 4.738], [4.152, 9.037, 8.588], [3.086, 2.356, 6.383], [0.53, 6.896, 4.885]], "Si": [[6.315, 6.536, 2.071], [7.654, 6.334, 10.471], [10.871, 7.397, 3.515], [8.731, 4.098, 6.171], [1.961, 8.82, 2.089], [4.251, 5.322, 6.459], [7.573, 9.448, 6.25], [5.019, 11.014, 0.391], [6.158, 4.468, 4.424], [1.024, 6.142, 1.13], [3.572, 8.032, 7.467], [8.848, 10.424, 0.147], [3.006, 3.813, 9.787], [0.341, 5.191, 9.268], [4.703, 6.354, 10.61], [8.605, 3.902, 9.007]], "Zn": [[9.256, 8.607, 8.667], [0.859, 5.012, 5.337], [5.132, 2.181, 2.466], [5.029, 9.452, 2.962], [8.2, 0.76, 8.393], [0.6, 9.139, 10.566], [3.197, 3.224, 4.602], [8.158, 8.858, 2.74], [10.866, 0.362, 2.069], [9.535, 7.014, 5.749]]}}, "structure_relaxed_by_dft": {"cubic_cell_side_angstrom": 10.996, "positions_angstrom": {"B": [[0.325, 2.645, 3.557], [7.129, 1.467, 0.561], [3.81, 8.876, 9.964], [2.619, 10.597, 0.292], [9.66, 1.825, 5.245], [5.057, 9.203, 5.578], [2.718, 3.793, 1.463], [9.113, 10.656, 4.324], [3.69, 2.882, 7.375], [0.812, 7.612, 8.129]], "Na": [[8.258, 4.091, 1.828], [5.82, 3.031, 9.498], [6.393, 9.206, 9.034], [2.771, 7.254, 4.553]], "O": [[5.144, 10.168, 4.694], [7.594, 6.378, 1.091], [2.557, 3.237, 0.196], [4.243, 6.543, 7.506], [3.316, 8.456, 2.733], [8.005, 4.481, 7.586], [2.513, 9.635, 10.302], [10.426, 10.311, 0.398], [8.772, 7.127, 9.731], [3.506, 0.608, 0.177], [10.012, 2.491, 4.109], [8.596, 10.228, 9.512], [0.221, 6.353, 8.127], [6.708, 2.51, 1.295], [10.932, 6.2, 2.318], [1.474, 7.7, 0.899], [6.29, 7.913, 2.849], [1.189, 3.425, 4.275], [7.933, 9.289, 0.906], [8.389, 0.921, 0.608], [10.177, 4.071, 9.033], [2.188, 5.105, 1.613], [1.976, 7.804, 7.489], [3.526, 2.579, 8.778], [9.904, 5.083, 5.883], [3.416, 3.188, 2.432], [4.891, 9.474, 10.786], [1.884, 10.329, 1.452], [6.184, 0.845, 10.646], [8.064, 2.385, 9.172], [5.432, 5.555, 5.367], [8.729, 8.372, 6.757], [5.258, 3.116, 4.215], [6.168, 8.591, 6.185], [1.793, 4.491, 8.946], [3.598, 7.466, 10.238], [7.343, 10.636, 7.18], [0.156, 8.639, 8.733], [0.611, 2.059, 2.386], [0.64, 8.684, 3.075], [9.623, 0.463, 5.331], [6.472, 5.192, 3.008], [0.318, 5.698, 10.741], [9.231, 2.521, 6.355], [9.512, 10.554, 3.066], [6.138, 6.714, 9.893], [4.214, 4.856, 10.041], [4.614, 3.959, 7.278], [2.863, 5.168, 5.61], [9.244, 7.561, 3.802], [3.822, 8.649, 5.967], [7.612, 4.087, 4.989], [4.956, 6.243, 1.167], [5.276, 0.122, 1.989], [7.842, 4.697, 10.211], [8.033, 9.838, 4.671], [4.138, 9.031, 8.56], [3.093, 2.335, 6.351], [0.506, 6.852, 4.878]], "Si": [[6.278, 6.512, 2.076], [7.639, 6.324, 10.45], [10.802, 7.334, 3.5], [8.693, 4.066, 6.172], [1.927, 8.796, 2.096], [4.242, 5.307, 6.454], [7.572, 9.417, 6.192], [5.018, 10.981, 0.404], [6.138, 4.445, 4.415], [1.028, 6.107, 1.125], [3.57, 8.019, 7.437], [8.797, 10.374, 0.137], [3.002, 3.777, 9.749], [0.349, 5.156, 9.214], [4.688, 6.334, 10.563], [8.565, 3.883, 8.998]], "Zn": [[9.203, 8.58, 8.635], [0.867, 4.973, 5.364], [5.141, 2.181, 2.467], [5.0, 9.431, 2.965], [8.195, 0.774, 8.326], [0.592, 9.082, 10.508], [3.172, 3.183, 4.566], [8.12, 8.802, 2.73], [10.814, 0.44, 1.975], [9.517, 6.966, 5.754]]}}, "run_times": ["melt and quench on the learned potential PET-MAD-S 1.6 (with VASP's single points, to correct its pressure), 6 runs (99 to 103 atoms): 8,252 to 9,213 s each on 4 vCPUs (AMD EPYC).", "r²SCAN+rVV10 relaxation in VASP, 6 runs (99 to 103 atoms): 925 to 3,848 s each on 16 vCPUs (AMD EPYC, Intel Xeon).", "r²SCAN response to a field in VASP, 4 runs (99 to 103 atoms): 797 to 1,898 s each on 16 vCPUs (AMD EPYC, Intel Xeon).", "r²SCAN+rVV10 force constants in VASP, 4 runs (99 to 103 atoms): 968 to 1,925 s each on 16 vCPUs (AMD EPYC, Intel Xeon).", "r²SCAN+rVV10 elastic constants in VASP, 6 runs (99 to 103 atoms): 1,960 to 4,923 s each on 16 vCPUs (AMD EPYC).", "HSE06 levels in VASP, 4 runs (99 to 103 atoms): 122 to 281 s each on 16 vCPUs (AMD EPYC, Intel Xeon).", "r²SCAN optical spectrum in VASP, 4 runs (99 to 103 atoms): 522 to 1,011 s each on 16 vCPUs (AMD EPYC, Intel Xeon).", "r²SCAN response to a field in VASP (again, by damped steps, as the Born charges had missed their sum rule), 2 runs (99 to 103 atoms): 1,211 to 1,803 s each on 16 vCPUs (Intel Xeon)."]}